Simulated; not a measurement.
{"formula": "C12H14N2O4SZn", "space_group": "P-1", "property": "refractive index and optical absorption", "method": {"name": "r²SCAN+rVV10 by independent particles, moved to HSE06's gap, without excitons, local fields, phonons or spin–orbit coupling", "program": "dft", "known_error": "In our tests on three crystals of molecules or rare-gas atoms the refractive index was 6 to 9% too high, partly because their relaxed cells are denser than the measured ones."}, "notes": ["Local fields, which are strong in a molecule or a molecular ion, would lower the index most along its bonds, and can halve the birefringence, though they hardly changed a carbonate's.", "The onsets rest on HSE06's gap, which is too narrow in such crystals, and leave out excitons, which lower a real edge and so take back much of that error, or reverse it. In our two tests, that gap lay 0.3 and 0.4 eV above the measured edge of absorption.", "The remaining notes are on the crystal's structure and ground state.", "In a crystal of molecules, the gap in r²SCAN+rVV10 was typically 35 to 45% narrower than by G₀W₀ in our tests."], "caution": "Some of these results are doubtful; see the notes after them.", "structure": {"cell": {"a": 7.171, "b": 9.531, "c": 10.947, "alpha": 114.02, "beta": 96.45, "gamma": 105.31}, "sites": [["N", "2i", 0.0878, 0.3287, 0.3817], ["N", "2i", 0.2506, 0.4581, 0.6488], ["H", "2i", 0.0223, 0.7426, 0.9484], ["H", "2i", 0.1047, 0.8698, 0.7926], ["H", "2i", 0.1459, 0.6286, 0.1234], ["H", "2i", 0.1652, 0.1421, 0.7772], ["H", "2i", 0.2756, 0.0303, 0.009], ["H", "2i", 0.2285, 0.0268, 0.1649], ["H", "2i", 0.2301, 0.4698, 0.0231], ["H", "2i", 0.2711, 0.4317, 0.8255], ["H", "2i", 0.3065, 0.0563, 0.7196], ["H", "2i", 0.3982, 0.649, 0.1692], ["H", "2i", 0.394, 0.6782, 0.4046], ["H", "2i", 0.4233, 0.9655, 0.1022], ["H", "2i", 0.481, 0.7912, 0.6147], ["H", "2i", 0.5123, 0.7167, 0.9761], ["Zn", "2i", 0.0724, 0.2241, 0.5162], ["C", "2i", 0.0026, 0.2525, 0.2464], ["C", "2i", 0.0495, 0.324, 0.1612], ["C", "2i", 0.1918, 0.4802, 0.2167], ["C", "2i", 0.2232, 0.4802, 0.438], ["C", "2i", 0.2464, 0.561, 0.1279], ["C", "2i", 0.2798, 0.5584, 0.3581], ["C", "2i", 0.3078, 0.5551, 0.5884], ["C", "2i", 0.3219, 0.5169, 0.7842], ["C", "2i", 0.344, 0.0517, 0.1119], ["C", "2i", 0.4375, 0.7148, 0.6645], ["C", "2i", 0.4542, 0.6744, 0.8665], ["C", "2i", 0.4857, 0.2232, 0.194], ["O", "2i", 0.03, 0.826, 0.3174], ["O", "2i", 0.2225, 0.8955, 0.5362], ["O", "2i", 0.261, 0.1089, 0.4602], ["O", "2i", 0.2862, 0.1245, 0.8082], ["S", "2i", 0.2421, 0.9292, 0.4099]], "relaxed_in": "r²SCAN+rVV10", "starting_structure": "a measured one from the Crystallography Open Database"}, "values": {"refractive_index_at_long_wavelengths": 1.77, "electronic_permittivity": 3.14, "refractive_index_at_589_nm": 1.82, "refractive_index_at_589_nm_by_polarisation": {"at 20° from a": 1.57, "at 33° from b": 1.88, "at 32° from c": 1.98}, "birefringence_at_long_wavelengths": 0.354, "birefringence_at_589_nm": 0.412, "abbe_number": 21, "onset_of_direct_absorption_at_1_per_μm_eV": 3.46, "onset_above_band_gap_eV": 0.12, "onset_of_direct_absorption_at_10_per_μm_eV": 4.36, "direct_absorption_at_589_nm_per_μm": 0, "efficiency_of_an_ideal_solar_cell_0.5_μm_thick_by_direct_absorption_percent": 1.0}, "ground_state": {"method": "r²SCAN+rVV10", "program": "dft", "energy_above_hull_meV_per_atom": 181, "magnetic_order": "none"}, "notes_on_the_results": {"notes": ["Every transition is moved up by 1.00 eV, which makes the least direct gap 3.35 eV, as in HSE06. That is also its band gap, to within 0.02 eV.", "The transition across r²SCAN+rVV10's least direct gap, at Γ, is weak: its Kane energy 2|p|²/m is 0.05 eV, as a mean over polarisations. The first transition at that point whose mean Kane energy is 1 eV or more lies 1.06 eV higher.", "Some polarisation reaches 1 per μm at 3.36 eV, but from 3.74 to 4.23 eV none does, and only at 5.10 eV do they all. The first polarisation lies at 8° from b and the last at 13° from a, 69° apart. In between, the strongest absorption falls back to 0.00 per μm, at 3.89 eV.", "Up to 10 eV, the mean ε₂, smoothed by 0.1 eV, has peaks of 4.1 at 4.7 eV, 2.6 at 5.6 eV, 3.1 at 6.4 eV and 1.5 at 7.6 eV.", "A weaker band lies below the main absorption, and the onset at 1 per μm may be either's.", "The remaining notes are on the crystal's structure and ground state.", "Its volume ends 6% smaller than in the measured structure from which it began. The calculation leaves out thermal and zero-point expansion."]}, "run_times": {"this_property": ["HSE06 single point with band energies (68 atoms, 18 k-points, bands at 6 k-points): 58 s on 32 vCPUs (Intel Xeon).", "r²SCAN+rVV10 single point with independent-particle optics (68 atoms, 36 k-points, 273 bands, k·p interpolation between the k-points): 1.9 min on 16 vCPUs (Intel Xeon).", "r²SCAN+rVV10 single point with independent-particle optics (68 atoms, 36 k-points, 1 k-point for the optics, 87 empty bands): 38 s on 16 vCPUs (Intel Xeon).", "Together these used 72 vCPU-minutes."]}}